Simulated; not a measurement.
{"material": "amorphous InGaZnO₄", "defect": "Ga in place of Zn", "method": "These results are calculated by density functional theory, in the hybrid HSE06 unless a key names another functional. The film is modelled by 6 periodic cells, with no surface, which were chosen from 8 for a low energy and a wide gap. First the learned potential PET-MAD-S 1.6 quenched them from the melt at about 60 K/ps, with springs to keep hot anions from pairing. r²SCAN then aged each by keeping whichever of over 100 local disturbances lowered it, and r²SCAN+rVV10 relaxed it to zero stress. Plain r²SCAN then relaxed its atoms once more. Each site is a random Zn atom of a cell. The film only relaxes about the defect, and isn't melted or annealed with it, so an impurity that was there during growth may be bonded otherwise. Our plane-wave PAW DFT code relaxed each charge at fixed volume and spin, first in r²SCAN (500 eV) from distorted starts and from the neighbouring charges' structures, and then in HSE06 (450 eV) from the best of those, at the k-point (¼, ¼, ¼), with Γ too for the band edges. Spin–orbit coupling and zero-point motion are left out. Charged cells have Kumagai and Oba's correction, and vertical levels that of Gake et al., both in our own code, with the film's dielectric constants from perturbation theory in r²SCAN, at Γ in one to three of its cells.", "known_error": "In our tests, mostly on vacancies, H and main-group guests in oxides and nitrides, a site's thermodynamic level in HSE06 moved by 0.05 eV in VASP at the same structures (root mean square), by 0.2 in a cell four times as large, and by 0.2 with 60% more starts, which moved a mean of six sites by 0.1. Most hardly moved, and a few by 1 eV or more. Those starts moved HSE06's vertical levels by 0.4 eV, and formation energies in both HSE06 and r²SCAN by 0.2, apart from two sites in Si₃N₄. Where we compared them, HSE06's gaps of such cells lay from about 1.5 eV under measured ones (SiO₂ and AlN) to about 1 over (Nb₂O₅), so whether a level near an edge is in a real film's gap isn't settled.", "check_against_measurements": "In HSE06, eleven vertical levels in amorphous oxides were 0.9 eV from measured absorption, photoemission and detrapping energies (root mean square), which misses our bar of 0.6, though an absorption also has the attraction that these leave out. The error in a change was 1.2 eV, against 2.1 for predicting none. HSE06's thermodynamic levels in two silicate glasses failed against redox potentials in melts: under 80% of pairs were in order, and changes were worse than predicting none. A melt compensates each charge and these cells don't, and the errors follow the defect's charge, by about 1 eV for each unit.", "definitions": "A level is the Fermi level at which two relaxed charges are equal in energy, whatever barrier lies between them. A vertical level keeps the atoms of its first charge, and has no attraction between electron and hole. Each method's edges are its own highest filled and lowest empty levels of the same cell with nothing added. They can be tail states, and they and the film's own traps can lie on the miscoordinated atoms that a fast quench leaves. U is the level at which a charge gains an electron less that at which it loses one. It is given only at sites where every carrier is on or beside the defect, and the spin on the Ga changes in both steps with no bond between anions made or broken, so its mean needn't be the difference of the mean levels. A carrier counts as spread if under about half of it lies in a sphere of 15 atoms' volume. So small a cell can't hold a shallow, hydrogen-like state. A state with no unpaired electron is spin-restricted. Each method has its own state of each charge, which is the lowest that it found, except that one with a spread carrier has to be 0.7 eV lower to count, and one with a carrier trapped elsewhere 0.5 eV. Charges that weren't tried can be lower, as the film itself can trap further carriers. A bond is any contact within 0.45 Å of the covalent radii's sum that no third atom bridges at over 80°. Formation energies have the Fermi level at the method's own valence edge, and exchange atoms with α-Ga and hcp Zn. They leave out what the glass itself gained, where undoing the defect shows a gain. If the Ga held all the change, its formal valence would be the charge plus 2. An atom's spin or share is that in its Voronoi cell.", "charges_tried": ["+1", "0", "−1"], "site": "3 of 6", "place_angstrom": [2.28, 2.82, 9.67], "bonds_of_the_Zn_that_was_there_in_r2scan": "O at 1.93, O at 1.95, O at 1.99, O at 2.01 Å", "the_host_cells_atoms_by_number_of_bonds_in_r2scan": {"Ga": {"4": 9, "5": 6}, "In": {"5": 5, "6": 10}, "O": {"3": 24, "4": 36}, "Zn": {"4": 10, "5": 5}}, "structure_before_relaxing_made_from_the_r2scan_host": {"lattice_angstrom": [[11.193, -0.262, -0.136], [-0.263, 10.803, -0.078], [-0.131, -0.079, 10.673]], "positions_angstrom": {"Ga1": [0.13, 7.38, 0.63], "Ga2": [2.57, 9.74, 6.59], "Ga3": [3.86, 1.04, 4.49], "Ga4": [5.54, 6.13, 0.78], "Ga5": [6.96, 1.76, 7.5], "Ga6": [9.32, 9.32, 11.38], "Ga7": [7.17, 3.53, 2.09], "Ga8": [4.3, 9.15, 3.38], "Ga9": [9.48, 0.46, 6.67], "Ga10": [1.56, 3.1, 3.45], "Ga11": [9.74, 8.74, 3.86], "Ga12": [3.21, 8.13, 0.65], "Ga13": [6.94, 7.1, 3.56], "Ga14": [5.36, 2.3, 10.32], "Ga15": [8.97, 8.47, 6.85], "In16": [2.09, 1.77, 6.79], "In17": [7.76, 2.2, 4.61], "In18": [4.68, 3.79, 7.03], "In19": [1.55, 6.71, 3.29], "In20": [4.29, 6.9, 5.77], "In21": [10.52, 3.91, 1.05], "In22": [4.56, 4.21, 3.6], "In23": [0.8, 10.43, 9.0], "In24": [10.08, 5.67, 8.34], "In25": [3.47, 1.12, 1.37], "In26": [7.38, 5.16, 6.05], "In27": [1.71, 4.87, 6.41], "In28": [4.36, 10.01, 8.98], "In29": [6.05, 9.75, 5.97], "In30": [10.47, 2.58, 8.89], "O31": [6.67, 5.79, 10.16], "O32": [5.87, 8.57, 9.52], "O33": [6.16, 5.68, 4.44], "O34": [0.9, 1.2, 2.87], "O35": [2.98, 0.22, 8.07], "O36": [9.38, 7.53, 10.98], "O37": [10.04, 7.03, 6.79], "O38": [8.85, 4.21, 4.88], "O39": [2.71, 8.86, 9.72], "O40": [5.22, -0.16, 4.45], "O41": [5.42, 5.82, 7.2], "O42": [2.51, 4.77, 2.8], "O43": [8.6, 4.72, 1.95], "O44": [3.66, 4.84, 5.39], "O45": [9.15, 9.92, 8.02], "O46": [8.77, 7.16, 3.83], "O47": [5.62, 4.69, 1.85], "O48": [3.22, 7.77, 4.12], "O49": [0.42, 6.83, 9.6], "O50": [-0.2, 3.56, 3.12], "O51": [3.35, 2.34, 3.22], "O52": [8.77, 1.85, 7.92], "O53": [-0.13, 6.12, 1.99], "O54": [9.45, 4.27, 9.84], "O55": [0.45, 5.91, 4.91], "O56": [8.03, 5.49, 7.95], "O57": [7.86, 10.2, 0.2], "O58": [9.86, 1.55, 5.19], "O59": [4.2, 8.91, 6.79], "O60": [9.37, 9.59, 5.44], "O61": [5.9, 2.95, 8.68], "O62": [3.92, 3.08, 0.32], "O63": [7.15, 2.77, 0.35], "O64": [11.04, 4.04, 7.35], "O65": [5.83, 8.32, 4.36], "O66": [7.58, 0.6, 5.98], "O67": [0.3, 1.29, 7.91], "O68": [6.65, 3.17, 6.26], "O69": [9.58, 9.92, 2.47], "O70": [3.78, 6.37, 0.36], "O71": [10.19, 1.86, 0.18], "O72": [6.25, 0.13, 8.1], "O73": [2.97, 10.47, 2.74], "O74": [1.63, 8.0, 1.54], "O75": [8.46, 1.89, 2.61], "O76": [1.28, 3.08, 5.32], "O77": [-0.26, 9.97, 10.75], "O78": [1.03, 9.05, 7.35], "O79": [1.89, 1.07, 10.51], "O80": [2.33, 6.77, 6.89], "O81": [4.07, 2.02, 6.03], "O82": [2.71, 3.54, 7.93], "O83": [0.37, 8.59, 4.12], "O84": [4.63, 8.82, 1.57], "O85": [7.16, 8.22, 7.02], "O86": [6.14, 2.79, 3.45], "O87": [6.78, 7.31, 1.72], "O88": [5.08, 0.62, 0.07], "O89": [1.14, 3.99, 0.0], "O90": [2.34, 0.1, 5.33], "Zn91": [9.83, 5.36, 3.58], "Zn92": [7.39, 9.79, 8.87], "Zn93": [10.49, 3.36, 5.53], "Zn94": [0.44, 1.03, 1.0], "Zn95": [2.74, 4.76, 0.84], "Zn96": [8.29, 6.26, 0.84], "Zn97": [6.44, 6.92, 8.48], "Zn98": [6.34, 9.05, 0.74], "Zn99": [7.48, 4.16, 9.4], "Zn100": [1.2, 10.24, 3.52], "Zn101": [8.39, 1.27, 0.77], "Zn102": [10.22, 1.29, 3.25], "Zn103": [0.48, 7.66, 5.94], "Zn104": [1.86, 7.53, 8.55], "Ga105": [2.28, 2.82, 9.67]}}, "gap_in_hse06_ev": 2.7, "gap_in_r2scan_ev": 1.5, "levels": [{"charges": "+1/0", "above_valence_edge_in_hse06_ev": null, "below_conduction_edge_in_hse06_ev": null, "notes_on_hse06": ["Here there is no value, as a carrier is spread over the cell at charge 0."]}, {"charges": "0/−1", "above_valence_edge_in_hse06_ev": null, "below_conduction_edge_in_hse06_ev": null, "notes_on_hse06": ["Here there is no value, as a carrier is spread over the cell at charge 0."]}, {"charges": "+1/−1", "above_valence_edge_in_hse06_ev": 3.07, "below_conduction_edge_in_hse06_ev": -0.37, "above_valence_edge_in_r2scan_ev": 2.15, "notes_on_hse06": ["Here it lies above the conduction edge, so charge −1 is at best metastable.", "Here a carrier lies mainly on the film's atoms beyond the defect's first neighbours at charge −1, in a trap that the film has anyway or that the defect made."]}], "states_in_hse06": [{"charge": "+1", "unpaired_electrons": 0, "lowest_of_the_charges_tried_at_fermi_levels": "throughout the gap", "formation_energy_in_r2scan_ev": -2.31, "correction_included_in_hse06_ev": 0.15, "bonds_of_the_added_Ga": "O at 1.85, O at 1.94, O at 1.94, O at 1.95, O at 2.12 Å", "unpaired_electrons_tried_in_either_method": [0], "starts": {"HSE06": 2, "r²SCAN": 8}, "largest_force_ev_per_angstrom": 0.016, "relaxed_positions_of_atoms_that_moved_over_0.15_angstrom": {"Ga9": [9.25, 0.38, 6.5], "In23": [0.97, 10.43, 9.11], "O60": [9.18, 9.53, 5.35], "O62": [3.85, 3.11, 0.11], "O67": [0.79, 1.65, 8.43], "O79": [1.99, 1.06, 10.67], "Ga105": [2.15, 2.71, 9.67]}}, {"charge": "0", "unpaired_electrons": 1, "carriers": "some spread over the cell", "bonds_of_the_added_Ga": "O at 1.85, O at 1.94, O at 1.94, O at 1.95, O at 2.14 Å", "atoms_with_most_spin": [{"atom": "In25", "spin": 0.03, "from_the_added_atom_angstrom": 3.3, "bonds": "O at 2.06, O at 2.07, O at 2.10, O at 2.18, O at 2.45 Å"}], "unpaired_electrons_tried_in_either_method": [1], "starts": {"HSE06": 3, "r²SCAN": 19}, "largest_force_ev_per_angstrom": 0.034, "relaxed_positions_of_atoms_that_moved_over_0.15_angstrom": {"Ga9": [9.26, 0.39, 6.51], "In23": [0.95, 10.42, 9.1], "O60": [9.19, 9.53, 5.36], "O62": [3.85, 3.11, 0.11], "O67": [0.78, 1.64, 8.43], "O79": [1.99, 1.06, 10.66], "Ga105": [2.15, 2.71, 9.67]}}, {"charge": "−1", "unpaired_electrons": 0, "carriers": "some trapped elsewhere in the film", "formation_energy_in_r2scan_ev": 2.0, "correction_included_in_hse06_ev": 0.14, "bonds_of_the_added_Ga": "O at 1.83, O at 1.83, O at 1.84, O at 1.86 Å", "shortest_new_or_shortened_unbridged_contacts_between_the_films_cations": ["In25–Zn94 at 2.60 Å"], "trapped_pairs": [{"what": "a pair of electrons", "mainly_on": [{"atom": "In25", "share": 0.31, "from_the_added_atom_angstrom": 3.5, "bonds": "O at 2.12, O at 2.20, O at 2.46, Zn at 2.60 Å"}, {"atom": "Zn94", "share": 0.12, "from_the_added_atom_angstrom": 3.2, "bonds": "O at 2.00, O at 2.01, O at 2.08, O at 2.13, In at 2.60 Å"}]}], "other_minima": [{"uncorrected_energy_over_this_in_hse06_ev": 0.58, "unpaired_electrons": 0, "carriers": "some spread over the cell"}, {"uncorrected_energy_over_this_in_hse06_ev": 1.18, "unpaired_electrons": 2, "carriers": "some away from the defect"}], "unpaired_electrons_tried_in_either_method": [0, 2], "starts": {"HSE06": 3, "r²SCAN": 21}, "largest_force_ev_per_angstrom": 0.042, "relaxed_positions_of_atoms_that_moved_over_0.15_angstrom": {"Ga6": [9.43, 9.43, 11.36], "Ga9": [9.5, 0.43, 6.5], "In23": [0.29, 10.46, 8.68], "In25": [3.26, 0.89, 1.33], "O35": [2.83, 0.19, 8.16], "O36": [9.47, 7.62, 11.05], "O39": [2.84, 8.76, 9.72], "O45": [9.24, 9.8, 8.06], "O58": [9.72, 1.57, 5.02], "O62": [3.89, 3.33, -0.03], "O67": [0.05, 1.09, 7.31], "O70": [3.92, 6.43, 0.41], "O73": [2.99, 10.43, 2.95], "O77": [-0.2, 10.15, 10.66], "O79": [1.04, 1.78, 9.53], "O89": [1.32, 4.33, 0.1], "Zn94": [0.73, 1.19, 0.83], "Zn95": [2.96, 4.85, 1.02], "Zn96": [8.38, 6.37, 0.94], "Zn102": [10.16, 1.34, 3.1], "Ga105": [2.2, 3.18, 9.67]}}]}